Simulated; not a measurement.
{"material": "amorphous Mg₀.₉La₀.₁O₀.₆₄N₀.₂₇ on 4H-SiC", "family": "amorphous insulators on GaN and silicon carbide", "design": {"channel": "4H-SiC", "host": "Mg", "guest": "La", "share": 0.1, "nitrogen": 0.3}, "what": "one periodic stack of amorphous Mg₀.₉La₀.₁O₀.₆₄N₀.₂₇ and 4H-SiC(0001), with two interfaces", "formula": "La7Mg58C120H24N21O49Si120", "method": "Quenched from the melt with the learned potential PET-MAD, and partly relaxed in r²SCAN with the channel's inner planes held. The barriers use this stack's line-up, HSE06 edges for the channel, and dielectric-dependent PBE0 edges for the vibrating glass. The channel is two mirrored halves, whose backs are capped with hydrogen and face each other across a gap.", "check_against_measurements": {"summary": "Barriers for holes were compared with 18 photoemission values from three groups, mostly of simple oxides on GaN. A change of insulator within one group's values was 0.63 eV off, against 1.03 eV for predicting no change, but among the metal oxides alone it was hardly better than predicting no change. Barriers for electrons failed the same check (1.6 eV off, no better than no change), and oxynitrides, the interface's own dipole and the other properties are unchecked.", "properties": {"barrier for holes": {"bar": "missed, with an error in a change of 0.63 eV, where 0.5 was allowed and predicting no change gives 1.03", "least_change_taken_as_resolved": "0.65 eV"}}, "failed": {"barrier for electrons": "an error in a change of 1.63 eV, against a bar of 0.50 and 1.60 for predicting no change"}}, "known_limit": "Against 12 measured cases on GaN and SiC, ten of this method's conduction edges were within about 0.8 eV, as often high as low. MgO's was about 3 eV too low, and that of an oxide of Al and Ti 1.5 eV too high. So a change in the barrier for electrons between insulators was no better than predicting none.", "caveats": ["By our own rule, a cell is partly crystallised if its cations' strongest Bragg peak is over half a perfect crystal's. Glassy ones have 0.15 to 0.4 of it, and some lie between.", "The hybrid's gaps of these glasses can miss those of real films by about 2 eV either way. Silica's is 9.9 eV against a measured 8.9 (Afanas'ev and Stesmans, 2000), and MgO's barriers on GaN are 2.3 eV for holes and 0.1 for electrons, against a measured 1.2 and 2.8 (Supardan and colleagues, 2019)."], "why_null": "On GaN, this method put the conduction edge about 3 eV too low for MgO, and 1.5 eV too high for an oxide of Al and Ti, so it gives no barrier for electrons for insulators like those.", "quench_ps": 13.8, "partly_crystallised": false, "strongest_bragg_peak_of_the_cations": 0.199, "barriers_ev": {"electrons": null, "holes": 0.686}, "r2scan_gap_at_one_k_point_ev": 0.582, "largest_force_left_ev_angstrom": 0.013, "structure_from_learned_potential": {"lattice_angstrom": [[9.228, 5.328, 0.0], [-9.228, 5.328, 0.0], [0.0, 0.0, 47.816]], "sites_fractional": [["Si", 0.0068, 0.5066, 0.5767], ["Si", 0.1694, 0.8386, 0.5732], ["Si", 0.0066, 0.0035, 0.5717], ["Si", 0.1701, 0.3369, 0.5749], ["Si", 0.3394, 0.6745, 0.5764], ["Si", 0.3355, 0.1706, 0.5704], ["Si", 0.5058, 0.5061, 0.5739], ["Si", 0.6673, 0.8368, 0.5724], ["Si", 0.5002, 0.0059, 0.5701], ["Si", 0.6731, 0.3379, 0.5766], ["Si", 0.8404, 0.6753, 0.5764], ["Si", 0.8355, 0.1689, 0.5755], ["C", 0.1722, 0.6725, 0.561], ["C", 0.3327, 0.0034, 0.5583], ["C", 0.1693, 0.1714, 0.5589], ["C", 0.3381, 0.5055, 0.5611], ["C", 0.5024, 0.8378, 0.5595], ["C", 0.5061, 0.3395, 0.5606], ["C", 0.6707, 0.6709, 0.5607], ["C", 0.8366, 0.0023, 0.5602], ["C", 0.6706, 0.172, 0.5601], ["C", 0.8375, 0.5058, 0.5619], ["C", 0.0035, 0.8363, 0.5596], ["C", 0.0025, 0.3365, 0.5611], ["Si", 0.1673, 0.6669, 0.5215], ["Si", 0.3325, 0.0003, 0.5196], ["Si", 0.1672, 0.1677, 0.5201], ["Si", 0.3338, 0.5013, 0.5215], ["Si", 0.4999, 0.8331, 0.5204], ["Si", 0.5012, 0.3343, 0.5209], ["Si", 0.6674, 0.667, 0.521], ["Si", 0.8337, 0.0007, 0.5208], ["Si", 0.6686, 0.1688, 0.5209], ["Si", 0.8342, 0.5009, 0.5221], ["Si", 0.0, 0.8327, 0.5206], ["Si", 0.0001, 0.3342, 0.5217], ["C", 0.1667, 0.5, 0.5074], ["C", 0.3333, 0.8333, 0.5074], ["C", 0.1667, 1.0, 0.5074], ["C", 0.3333, 0.3333, 0.5074], ["C", 0.5, 0.6667, 0.5074], ["C", 0.5, 0.1667, 0.5074], ["C", 0.6667, 0.5, 0.5074], ["C", 0.8333, 0.8333, 0.5074], ["C", 0.6667, 1.0, 0.5074], ["C", 0.8333, 0.3333, 0.5074], ["C", 0.0, 0.6667, 0.5074], ["C", 0.0, 0.1667, 0.5074], ["Si", 0.1667, 0.5, 0.4678], ["Si", 0.3333, 0.8333, 0.4678], ["Si", 0.1667, 1.0, 0.4678], ["Si", 0.3333, 0.3333, 0.4678], ["Si", 0.5, 0.6667, 0.4678], ["Si", 0.5, 0.1667, 0.4678], ["Si", 0.6667, 0.5, 0.4678], ["Si", 0.8333, 0.8333, 0.4678], ["Si", 0.6667, 1.0, 0.4678], ["Si", 0.8333, 0.3333, 0.4678], ["Si", 0.0, 0.6667, 0.4678], ["Si", 0.0, 0.1667, 0.4678], ["C", 0.1667, 0.6667, 0.4546], ["C", 0.3333, 0.0, 0.4546], ["C", 0.1667, 0.1667, 0.4546], ["C", 0.3333, 0.5, 0.4546], ["C", 0.5, 0.8333, 0.4546], ["C", 0.5, 0.3333, 0.4546], ["C", 0.6667, 0.6667, 0.4546], ["C", 0.8333, 0.0, 0.4546], ["C", 0.6667, 0.1667, 0.4546], ["C", 0.8333, 0.5, 0.4546], ["C", 0.0, 0.8333, 0.4546], ["C", 0.0, 0.3333, 0.4546], ["Si", 0.1667, 0.6667, 0.4151], ["Si", 0.3333, 0.0, 0.4151], ["Si", 0.1667, 0.1667, 0.4151], ["Si", 0.3333, 0.5, 0.4151], ["Si", 0.5, 0.8333, 0.4151], ["Si", 0.5, 0.3333, 0.4151], ["Si", 0.6667, 0.6667, 0.4151], ["Si", 0.8333, 0.0, 0.4151], ["Si", 0.6667, 0.1667, 0.4151], ["Si", 0.8333, 0.5, 0.4151], ["Si", 0.0, 0.8333, 0.4151], ["Si", 0.0, 0.3333, 0.4151], ["C", 1.0, 0.5, 0.4021], ["C", 0.1667, 0.8333, 0.4021], ["C", 0.0, 0.0, 0.4021], ["C", 0.1667, 0.3333, 0.4021], ["C", 0.3333, 0.6667, 0.4021], ["C", 0.3333, 0.1667, 0.4021], ["C", 0.5, 0.5, 0.4021], ["C", 0.6667, 0.8333, 0.4021], ["C", 0.5, 1.0, 0.4021], ["C", 0.6667, 0.3333, 0.4021], ["C", 0.8333, 0.6667, 0.4021], ["C", 0.8333, 0.1667, 0.4021], ["Si", 1.0, 0.5, 0.3625], ["Si", 0.1667, 0.8333, 0.3625], ["Si", 0.0, 0.0, 0.3625], ["Si", 0.1667, 0.3333, 0.3625], ["Si", 0.3333, 0.6667, 0.3625], ["Si", 0.3333, 0.1667, 0.3625], ["Si", 0.5, 0.5, 0.3625], ["Si", 0.6667, 0.8333, 0.3625], ["Si", 0.5, 1.0, 0.3625], ["Si", 0.6667, 0.3333, 0.3625], ["Si", 0.8333, 0.6667, 0.3625], ["Si", 0.8333, 0.1667, 0.3625], ["C", 0.1667, 0.6667, 0.3493], ["C", 0.3333, 0.0, 0.3493], ["C", 0.1667, 0.1667, 0.3493], ["C", 0.3333, 0.5, 0.3493], ["C", 0.5, 0.8333, 0.3493], ["C", 0.5, 0.3333, 0.3493], ["C", 0.6667, 0.6667, 0.3493], ["C", 0.8333, 0.0, 0.3493], ["C", 0.6667, 0.1667, 0.3493], ["C", 0.8333, 0.5, 0.3493], ["C", 0.0, 0.8333, 0.3493], ["C", 0.0, 0.3333, 0.3493], ["H", 0.1667, 0.6667, 0.3269], ["H", 0.3333, 0.0, 0.3269], ["H", 0.1667, 0.1667, 0.3269], ["H", 0.3333, 0.5, 0.3269], ["H", 0.5, 0.8333, 0.3269], ["H", 0.5, 0.3333, 0.3269], ["H", 0.6667, 0.6667, 0.3269], ["H", 0.8333, 0.0, 0.3269], ["H", 0.6667, 0.1667, 0.3269], ["H", 0.8333, 0.5, 0.3269], ["H", 0.0, 0.8333, 0.3269], ["H", 0.0, 0.3333, 0.3269], ["Si", 0.9989, 0.5019, 0.0078], ["Si", 0.1562, 0.8366, 0.9978], ["Si", 0.9907, 0.001, 0.9973], ["Si", 0.167, 0.3342, 0.9973], ["Si", 0.3323, 0.6723, 0.9979], ["Si", 0.3342, 0.17, 0.0004], ["Si", 0.4986, 0.5038, 0.0014], ["Si", 0.6621, 0.8345, 0.9998], ["Si", 0.4953, 0.003, 1.0], ["Si", 0.6645, 0.3338, 0.997], ["Si", 0.8285, 0.6664, 0.9993], ["Si", 0.8236, 0.1623, 0.9989], ["C", 0.1648, 0.6706, 0.0129], ["C", 0.3281, 0.0005, 0.0133], ["C", 0.1642, 0.1681, 0.0123], ["C", 0.329, 0.5021, 0.0128], ["C", 0.4969, 0.836, 0.0133], ["C", 0.502, 0.3368, 0.0128], ["C", 0.6641, 0.6694, 0.0138], ["C", 0.8278, 0.0012, 0.0132], ["C", 0.6634, 0.1701, 0.0127], ["C", 0.8295, 0.4981, 0.0131], ["C", 0.9929, 0.8349, 0.0131], ["C", 0.9971, 0.3316, 0.0118], ["Si", 0.1674, 0.6686, 0.0529], ["Si", 0.3318, 0.9999, 0.0523], ["Si", 0.1661, 0.1665, 0.0518], ["Si", 0.3333, 0.5003, 0.0522], ["Si", 0.4998, 0.8338, 0.0523], ["Si", 0.5006, 0.3339, 0.0524], ["Si", 0.6663, 0.6676, 0.0527], ["Si", 0.8322, 0.9997, 0.0523], ["Si", 0.6658, 0.1671, 0.0521], ["Si", 0.8318, 0.4995, 0.0531], ["Si", 0.9991, 0.8347, 0.0519], ["Si", 0.9997, 0.3318, 0.0527], ["C", 0.1667, 0.5, 0.0657], ["C", 0.3333, 0.8333, 0.0657], ["C", 0.1667, 1.0, 0.0657], ["C", 0.3333, 0.3333, 0.0657], ["C", 0.5, 0.6667, 0.0657], ["C", 0.5, 0.1667, 0.0657], ["C", 0.6667, 0.5, 0.0657], ["C", 0.8333, 0.8333, 0.0657], ["C", 0.6667, 1.0, 0.0657], ["C", 0.8333, 0.3333, 0.0657], ["C", 0.0, 0.6667, 0.0657], ["C", 0.0, 0.1667, 0.0657], ["Si", 0.1667, 0.5, 0.1053], ["Si", 0.3333, 0.8333, 0.1053], ["Si", 0.1667, 1.0, 0.1053], ["Si", 0.3333, 0.3333, 0.1053], ["Si", 0.5, 0.6667, 0.1053], ["Si", 0.5, 0.1667, 0.1053], ["Si", 0.6667, 0.5, 0.1053], ["Si", 0.8333, 0.8333, 0.1053], ["Si", 0.6667, 1.0, 0.1053], ["Si", 0.8333, 0.3333, 0.1053], ["Si", 0.0, 0.6667, 0.1053], ["Si", 0.0, 0.1667, 0.1053], ["C", 0.1667, 0.6667, 0.1185], ["C", 0.3333, 0.0, 0.1185], ["C", 0.1667, 0.1667, 0.1185], ["C", 0.3333, 0.5, 0.1185], ["C", 0.5, 0.8333, 0.1185], ["C", 0.5, 0.3333, 0.1185], ["C", 0.6667, 0.6667, 0.1185], ["C", 0.8333, 0.0, 0.1185], ["C", 0.6667, 0.1667, 0.1185], ["C", 0.8333, 0.5, 0.1185], ["C", 0.0, 0.8333, 0.1185], ["C", 0.0, 0.3333, 0.1185], ["Si", 0.1667, 0.6667, 0.158], ["Si", 0.3333, 0.0, 0.158], ["Si", 0.1667, 0.1667, 0.158], ["Si", 0.3333, 0.5, 0.158], ["Si", 0.5, 0.8333, 0.158], ["Si", 0.5, 0.3333, 0.158], ["Si", 0.6667, 0.6667, 0.158], ["Si", 0.8333, 0.0, 0.158], ["Si", 0.6667, 0.1667, 0.158], ["Si", 0.8333, 0.5, 0.158], ["Si", 0.0, 0.8333, 0.158], ["Si", 0.0, 0.3333, 0.158], ["C", 1.0, 0.5, 0.171], ["C", 0.1667, 0.8333, 0.171], ["C", 0.0, 0.0, 0.171], ["C", 0.1667, 0.3333, 0.171], ["C", 0.3333, 0.6667, 0.171], ["C", 0.3333, 0.1667, 0.171], ["C", 0.5, 0.5, 0.171], ["C", 0.6667, 0.8333, 0.171], ["C", 0.5, 1.0, 0.171], ["C", 0.6667, 0.3333, 0.171], ["C", 0.8333, 0.6667, 0.171], ["C", 0.8333, 0.1667, 0.171], ["Si", 1.0, 0.5, 0.2106], ["Si", 0.1667, 0.8333, 0.2106], ["Si", 0.0, 0.0, 0.2106], ["Si", 0.1667, 0.3333, 0.2106], ["Si", 0.3333, 0.6667, 0.2106], ["Si", 0.3333, 0.1667, 0.2106], ["Si", 0.5, 0.5, 0.2106], ["Si", 0.6667, 0.8333, 0.2106], ["Si", 0.5, 1.0, 0.2106], ["Si", 0.6667, 0.3333, 0.2106], ["Si", 0.8333, 0.6667, 0.2106], ["Si", 0.8333, 0.1667, 0.2106], ["C", 0.1667, 0.6667, 0.2238], ["C", 0.3333, 0.0, 0.2238], ["C", 0.1667, 0.1667, 0.2238], ["C", 0.3333, 0.5, 0.2238], ["C", 0.5, 0.8333, 0.2238], ["C", 0.5, 0.3333, 0.2238], ["C", 0.6667, 0.6667, 0.2238], ["C", 0.8333, 0.0, 0.2238], ["C", 0.6667, 0.1667, 0.2238], ["C", 0.8333, 0.5, 0.2238], ["C", 0.0, 0.8333, 0.2238], ["C", 0.0, 0.3333, 0.2238], ["H", 0.1667, 0.6667, 0.2462], ["H", 0.3333, 0.0, 0.2462], ["H", 0.1667, 0.1667, 0.2462], ["H", 0.3333, 0.5, 0.2462], ["H", 0.5, 0.8333, 0.2462], ["H", 0.5, 0.3333, 0.2462], ["H", 0.6667, 0.6667, 0.2462], ["H", 0.8333, 0.0, 0.2462], ["H", 0.6667, 0.1667, 0.2462], ["H", 0.8333, 0.5, 0.2462], ["H", 0.0, 0.8333, 0.2462], ["H", 0.0, 0.3333, 0.2462], ["O", 0.7172, 0.7703, 0.8604], ["O", 0.0935, 0.556, 0.7165], ["O", 0.4004, 0.0437, 0.8672], ["O", 0.5049, 0.8502, 0.8081], ["Mg", 0.1406, 0.7984, 0.7932], ["O", 0.0439, 0.0677, 0.7507], ["Mg", 0.8548, 0.3395, 0.629], ["N", 0.1466, 0.8358, 0.9632], ["O", 0.9259, 0.1088, 0.9002], ["Mg", 0.1537, 0.4496, 0.6885], ["Mg", 0.35, 0.5138, 0.9504], ["Mg", 0.0232, 0.065, 0.7917], ["N", 0.1606, 0.8353, 0.6665], ["N", 0.6701, 0.3337, 0.6123], ["Mg", 0.8751, 0.5033, 0.8158], ["Mg", 0.8977, 0.4538, 0.6893], ["Mg", 0.9532, 0.1573, 0.6844], ["Mg", 0.3377, 0.3244, 0.681], ["Mg", 0.4971, 0.941, 0.8875], ["N", 0.3528, 0.6855, 0.6118], ["O", 0.5107, 0.991, 0.6537], ["O", 0.3308, 0.8744, 0.9167], ["La", 0.3731, 0.2017, 0.8376], ["Mg", 0.503, 0.1633, 0.6282], ["N", 0.4733, 0.5366, 0.9167], ["Mg", 0.1895, 0.5021, 0.6275], ["O", 0.805, 0.7883, 0.9169], ["Mg", 0.3243, 0.0002, 0.9468], ["O", 0.2452, 0.1063, 0.9147], ["O", 0.3315, 0.5135, 0.6657], ["Mg", 0.1881, 0.7023, 0.9407], ["N", 0.4197, 0.7431, 0.8659], ["Mg", 0.6513, 0.5466, 0.8337], ["Mg", 0.2197, 0.762, 0.7023], ["O", 0.9524, 0.0111, 0.6575], ["O", 0.2957, 0.9687, 0.8128], ["O", 0.9879, 0.8532, 0.7912], ["Mg", 0.6043, 0.741, 0.895], ["O", 0.6593, 0.836, 0.6075], ["O", 0.6287, 0.9184, 0.9127], ["O", 0.0175, 0.0078, 0.606], ["Mg", 0.8297, 0.5074, 0.9403], ["Mg", 0.7891, 0.7098, 0.7775], ["O", 0.9353, 0.3542, 0.831], ["O", 0.15, 0.2744, 0.7011], ["Mg", 0.8305, 0.9546, 0.7359], ["N", 0.6358, 0.3432, 0.8268], ["N", 0.4754, 0.4128, 0.7171], ["O", 0.4836, 0.0692, 0.7057], ["O", 0.042, 0.8913, 0.8739], ["La", 0.5094, 0.3347, 0.9212], ["Mg", 0.5824, 0.9684, 0.6895], ["Mg", 0.3556, 0.0298, 0.6749], ["Mg", 0.0429, 0.2359, 0.8366], ["O", 0.3871, 0.269, 0.7849], ["Mg", 0.7519, 0.1925, 0.7369], ["N", 0.8123, 0.6457, 0.9651], ["Mg", 0.5414, 0.2531, 0.7226], ["Mg", 0.6372, 0.9948, 0.623], ["N", 0.019, 0.5139, 0.6119], ["Mg", 0.4912, 0.6367, 0.693], ["O", 0.7284, 0.4823, 0.9041], ["O", 0.6578, 0.0643, 0.8548], ["Mg", 0.9653, 0.8271, 0.9472], ["Mg", 0.661, 0.6649, 0.9454], ["Mg", 0.0039, 0.1634, 0.6258], ["Mg", 0.3783, 0.4552, 0.8003], ["La", 0.7132, 0.0756, 0.7998], ["O", 0.1912, 0.2518, 0.8632], ["O", 0.4305, 0.7827, 0.7099], ["La", 0.3047, 0.507, 0.8762], ["O", 0.0553, 0.5841, 0.7856], ["N", 0.2356, 0.8577, 0.7514], ["N", 0.1788, 0.3281, 0.6101], ["O", 0.3283, 0.5603, 0.7689], ["O", 0.492, 0.0096, 0.9663], ["La", 0.2469, 0.3134, 0.7458], ["O", 0.5139, 0.5034, 0.6094], ["O", 0.7606, 0.5145, 0.7709], ["N", 0.3448, 0.1818, 0.6512], ["O", 0.0135, 0.5231, 0.931], ["N", 0.8975, 0.0321, 0.8262], ["La", 0.8868, 0.7771, 0.6816], ["Mg", 0.046, 0.3967, 0.7939], ["Mg", 0.5506, 0.7342, 0.8348], ["N", 0.5668, 0.1472, 0.7613], ["O", 0.7637, 0.383, 0.7207], ["O", 0.9004, 0.2925, 0.7655], ["Mg", 0.8337, 0.8663, 0.6253], ["Mg", 0.4123, 0.9069, 0.8369], ["Mg", 0.3481, 0.3134, 0.6207], ["N", 0.8489, 0.6971, 0.6118], ["Mg", 0.3625, 0.0641, 0.7764], ["N", 0.8267, 0.1544, 0.611], ["O", 0.8156, 0.1582, 0.9651], ["Mg", 0.0512, 0.8847, 0.7475], ["O", 0.8642, 0.645, 0.8398], ["Mg", 0.0872, 0.0853, 0.8878], ["Mg", 0.8085, 0.9658, 0.9343], ["O", 0.6061, 0.6451, 0.7993], ["Mg", 0.2304, 0.9391, 0.8903], ["O", 0.6695, 0.3419, 0.9628], ["N", 0.8398, 0.76, 0.7305], ["Mg", 0.331, 0.8435, 0.6295], ["Mg", 0.5218, 0.7418, 0.7766], ["Mg", 0.5055, 0.6599, 0.6315], ["N", 0.1704, 0.3354, 0.9617], ["Mg", 0.4982, 0.8582, 0.945], ["O", 0.7801, 0.0667, 0.7083], ["Mg", 0.9065, 0.4757, 0.7529], ["O", 0.3496, 0.1792, 0.9662], ["O", 0.6549, 0.8283, 0.9655], ["O", 0.1561, 0.2984, 0.8007], ["Mg", 0.7917, 0.9973, 0.8661], ["Mg", 0.4538, 0.9496, 0.739], ["O", 0.6817, 0.9214, 0.7621], ["N", 0.9787, 0.0068, 0.9624], ["Mg", 0.1534, 0.9948, 0.6349], ["O", 0.4422, 0.4873, 0.8407], ["La", 0.9738, 0.2961, 0.9327], ["Mg", 0.7377, 0.2699, 0.8509], ["Mg", 0.213, 0.6461, 0.7539], ["Mg", 0.8469, 0.7009, 0.8827], ["N", 0.3334, 0.6783, 0.9633], ["Mg", 0.7001, 0.516, 0.6302], ["O", 0.6495, 0.7237, 0.6639], ["O", 0.8416, 0.5553, 0.6633], ["Mg", 0.6926, 0.5355, 0.7305], ["O", 0.4817, 0.0045, 0.6038], ["O", 0.176, 0.855, 0.6078], ["Mg", 0.1715, 0.1533, 0.9492], ["Mg", 0.6007, 0.3284, 0.7843], ["Mg", 0.9279, 0.8554, 0.8356], ["Mg", 0.0124, 0.6766, 0.631], ["O", 0.9677, 0.3417, 0.6673]]}, "structure_after_r2scan": {"lattice_angstrom": [[9.228, 5.328, 0.0], [-9.228, 5.328, 0.0], [0.0, 0.0, 47.816]], "sites_fractional": [["Si", 0.0052, 0.5038, 0.576], ["Si", 0.167, 0.8357, 0.5731], ["Si", 0.0044, 0.9997, 0.5716], ["Si", 0.1706, 0.3349, 0.5746], ["Si", 0.3389, 0.6723, 0.576], ["Si", 0.3346, 0.169, 0.5646], ["Si", 0.5036, 0.5033, 0.5742], ["Si", 0.6677, 0.8351, 0.572], ["Si", 0.5008, 0.0044, 0.57], ["Si", 0.6733, 0.3338, 0.5763], ["Si", 0.8393, 0.6723, 0.5763], ["Si", 0.8356, 0.1662, 0.5751], ["C", 0.1715, 0.6709, 0.561], ["C", 0.3322, 0.0011, 0.5584], ["C", 0.168, 0.1686, 0.5589], ["C", 0.3375, 0.5033, 0.5611], ["C", 0.5022, 0.8364, 0.5596], ["C", 0.5045, 0.3362, 0.5612], ["C", 0.6692, 0.6678, 0.5609], ["C", 0.8366, 0.0003, 0.5599], ["C", 0.6703, 0.1696, 0.5599], ["C", 0.836, 0.5029, 0.5618], ["C", 0.0024, 0.8339, 0.5596], ["C", 0.0028, 0.3346, 0.561], ["Si", 0.1669, 0.6666, 0.5214], ["Si", 0.3323, 0.9991, 0.519], ["Si", 0.166, 0.167, 0.5193], ["Si", 0.3338, 0.5014, 0.5214], ["Si", 0.5002, 0.833, 0.5204], ["Si", 0.5016, 0.3346, 0.5201], ["Si", 0.6672, 0.6668, 0.5211], ["Si", 0.8335, 1.0, 0.5206], ["Si", 0.6691, 0.1683, 0.5208], ["Si", 0.8343, 0.5004, 0.522], ["Si", 0.9993, 0.8317, 0.5206], ["Si", 0.0002, 0.334, 0.5216], ["C", 0.1667, 0.5, 0.5074], ["C", 0.3333, 0.8333, 0.5074], ["C", 0.1667, 1.0, 0.5074], ["C", 0.3333, 0.3333, 0.5074], ["C", 0.5, 0.6667, 0.5074], ["C", 0.5, 0.1667, 0.5074], ["C", 0.6667, 0.5, 0.5074], ["C", 0.8333, 0.8333, 0.5074], ["C", 0.6667, 1.0, 0.5074], ["C", 0.8333, 0.3333, 0.5074], ["C", 0.0, 0.6667, 0.5074], ["C", 0.0, 0.1667, 0.5074], ["Si", 0.1667, 0.5, 0.4678], ["Si", 0.3333, 0.8333, 0.4678], ["Si", 0.1667, 1.0, 0.4678], ["Si", 0.3333, 0.3333, 0.4678], ["Si", 0.5, 0.6667, 0.4678], ["Si", 0.5, 0.1667, 0.4678], ["Si", 0.6667, 0.5, 0.4678], ["Si", 0.8333, 0.8333, 0.4678], ["Si", 0.6667, 1.0, 0.4678], ["Si", 0.8333, 0.3333, 0.4678], ["Si", 0.0, 0.6667, 0.4678], ["Si", 0.0, 0.1667, 0.4678], ["C", 0.1667, 0.6667, 0.4546], ["C", 0.3333, 0.0, 0.4546], ["C", 0.1667, 0.1667, 0.4546], ["C", 0.3333, 0.5, 0.4546], ["C", 0.5, 0.8333, 0.4546], ["C", 0.5, 0.3333, 0.4546], ["C", 0.6667, 0.6667, 0.4546], ["C", 0.8333, 0.0, 0.4546], ["C", 0.6667, 0.1667, 0.4546], ["C", 0.8333, 0.5, 0.4546], ["C", 0.0, 0.8333, 0.4546], ["C", 0.0, 0.3333, 0.4546], ["Si", 0.1667, 0.6667, 0.4151], ["Si", 0.3333, 0.0, 0.4151], ["Si", 0.1667, 0.1667, 0.4151], ["Si", 0.3333, 0.5, 0.4151], ["Si", 0.5, 0.8333, 0.4151], ["Si", 0.5, 0.3333, 0.4151], ["Si", 0.6667, 0.6667, 0.4151], ["Si", 0.8333, 0.0, 0.4151], ["Si", 0.6667, 0.1667, 0.4151], ["Si", 0.8333, 0.5, 0.4151], ["Si", 0.0, 0.8333, 0.4151], ["Si", 0.0, 0.3333, 0.4151], ["C", 1.0, 0.5, 0.4021], ["C", 0.1667, 0.8333, 0.4021], ["C", 0.0, 0.0, 0.4021], ["C", 0.1667, 0.3333, 0.4021], ["C", 0.3333, 0.6667, 0.4021], ["C", 0.3333, 0.1667, 0.4021], ["C", 0.5, 0.5, 0.4021], ["C", 0.6667, 0.8333, 0.4021], ["C", 0.5, 1.0, 0.4021], ["C", 0.6667, 0.3333, 0.4021], ["C", 0.8333, 0.6667, 0.4021], ["C", 0.8333, 0.1667, 0.4021], ["Si", 1.0, 0.5, 0.3625], ["Si", 0.1667, 0.8333, 0.3625], ["Si", 0.0, 0.0, 0.3625], ["Si", 0.1667, 0.3333, 0.3625], ["Si", 0.3333, 0.6667, 0.3625], ["Si", 0.3333, 0.1667, 0.3625], ["Si", 0.5, 0.5, 0.3625], ["Si", 0.6667, 0.8333, 0.3625], ["Si", 0.5, 1.0, 0.3625], ["Si", 0.6667, 0.3333, 0.3625], ["Si", 0.8333, 0.6667, 0.3625], ["Si", 0.8333, 0.1667, 0.3625], ["C", 0.1667, 0.6667, 0.3493], ["C", 0.3333, 0.0, 0.3493], ["C", 0.1667, 0.1667, 0.3493], ["C", 0.3333, 0.5, 0.3493], ["C", 0.5, 0.8333, 0.3493], ["C", 0.5, 0.3333, 0.3493], ["C", 0.6667, 0.6667, 0.3493], ["C", 0.8333, 0.0, 0.3493], ["C", 0.6667, 0.1667, 0.3493], ["C", 0.8333, 0.5, 0.3493], ["C", 0.0, 0.8333, 0.3493], ["C", 0.0, 0.3333, 0.3493], ["H", 0.1667, 0.6667, 0.3269], ["H", 0.3333, 0.0, 0.3269], ["H", 0.1667, 0.1667, 0.3269], ["H", 0.3333, 0.5, 0.3269], ["H", 0.5, 0.8333, 0.3269], ["H", 0.5, 0.3333, 0.3269], ["H", 0.6667, 0.6667, 0.3269], ["H", 0.8333, 0.0, 0.3269], ["H", 0.6667, 0.1667, 0.3269], ["H", 0.8333, 0.5, 0.3269], ["H", 0.0, 0.8333, 0.3269], ["H", 0.0, 0.3333, 0.3269], ["Si", 0.9997, 0.4986, 0.0069], ["Si", 0.1564, 0.8312, 0.9979], ["Si", 0.9896, 0.9954, 0.9968], ["Si", 0.1648, 0.3266, 0.9968], ["Si", 0.3334, 0.6688, 0.9981], ["Si", 0.3328, 0.1637, 0.0002], ["Si", 0.4989, 0.4987, 0.0078], ["Si", 0.6626, 0.8319, 0.9996], ["Si", 0.496, 0.9991, 0.9997], ["Si", 0.6667, 0.3296, 0.9975], ["Si", 0.8295, 0.6605, 0.9994], ["Si", 0.8231, 0.1583, 0.9989], ["C", 0.1659, 0.6667, 0.0129], ["C", 0.3289, 0.9967, 0.0131], ["C", 0.1637, 0.1629, 0.0119], ["C", 0.3292, 0.4971, 0.0122], ["C", 0.4978, 0.8327, 0.0131], ["C", 0.5013, 0.3319, 0.0127], ["C", 0.6651, 0.6663, 0.0138], ["C", 0.8281, 0.9973, 0.0129], ["C", 0.6629, 0.1657, 0.0128], ["C", 0.8304, 0.4943, 0.0134], ["C", 0.9929, 0.8307, 0.0129], ["C", 0.9975, 0.3283, 0.0114], ["Si", 0.1672, 0.6681, 0.0528], ["Si", 0.3315, 0.9988, 0.0522], ["Si", 0.1654, 0.1649, 0.0516], ["Si", 0.3324, 0.4994, 0.0529], ["Si", 0.4999, 0.8339, 0.0522], ["Si", 0.5004, 0.3321, 0.0532], ["Si", 0.6673, 0.6682, 0.0534], ["Si", 0.832, 0.9992, 0.0521], ["Si", 0.666, 0.1662, 0.0521], ["Si", 0.8329, 0.4989, 0.0531], ["Si", 0.9992, 0.8338, 0.0518], ["Si", 0.9994, 0.3313, 0.0526], ["C", 0.1667, 0.5, 0.0657], ["C", 0.3333, 0.8333, 0.0657], ["C", 0.1667, 1.0, 0.0657], ["C", 0.3333, 0.3333, 0.0657], ["C", 0.5, 0.6667, 0.0657], ["C", 0.5, 0.1667, 0.0657], ["C", 0.6667, 0.5, 0.0657], ["C", 0.8333, 0.8333, 0.0657], ["C", 0.6667, 1.0, 0.0657], ["C", 0.8333, 0.3333, 0.0657], ["C", 0.0, 0.6667, 0.0657], ["C", 0.0, 0.1667, 0.0657], ["Si", 0.1667, 0.5, 0.1053], ["Si", 0.3333, 0.8333, 0.1053], ["Si", 0.1667, 1.0, 0.1053], ["Si", 0.3333, 0.3333, 0.1053], ["Si", 0.5, 0.6667, 0.1053], ["Si", 0.5, 0.1667, 0.1053], ["Si", 0.6667, 0.5, 0.1053], ["Si", 0.8333, 0.8333, 0.1053], ["Si", 0.6667, 1.0, 0.1053], ["Si", 0.8333, 0.3333, 0.1053], ["Si", 0.0, 0.6667, 0.1053], ["Si", 0.0, 0.1667, 0.1053], ["C", 0.1667, 0.6667, 0.1185], ["C", 0.3333, 0.0, 0.1185], ["C", 0.1667, 0.1667, 0.1185], ["C", 0.3333, 0.5, 0.1185], ["C", 0.5, 0.8333, 0.1185], ["C", 0.5, 0.3333, 0.1185], ["C", 0.6667, 0.6667, 0.1185], ["C", 0.8333, 0.0, 0.1185], ["C", 0.6667, 0.1667, 0.1185], ["C", 0.8333, 0.5, 0.1185], ["C", 0.0, 0.8333, 0.1185], ["C", 0.0, 0.3333, 0.1185], ["Si", 0.1667, 0.6667, 0.158], ["Si", 0.3333, 0.0, 0.158], ["Si", 0.1667, 0.1667, 0.158], ["Si", 0.3333, 0.5, 0.158], ["Si", 0.5, 0.8333, 0.158], ["Si", 0.5, 0.3333, 0.158], ["Si", 0.6667, 0.6667, 0.158], ["Si", 0.8333, 0.0, 0.158], ["Si", 0.6667, 0.1667, 0.158], ["Si", 0.8333, 0.5, 0.158], ["Si", 0.0, 0.8333, 0.158], ["Si", 0.0, 0.3333, 0.158], ["C", 1.0, 0.5, 0.171], ["C", 0.1667, 0.8333, 0.171], ["C", 0.0, 0.0, 0.171], ["C", 0.1667, 0.3333, 0.171], ["C", 0.3333, 0.6667, 0.171], ["C", 0.3333, 0.1667, 0.171], ["C", 0.5, 0.5, 0.171], ["C", 0.6667, 0.8333, 0.171], ["C", 0.5, 1.0, 0.171], ["C", 0.6667, 0.3333, 0.171], ["C", 0.8333, 0.6667, 0.171], ["C", 0.8333, 0.1667, 0.171], ["Si", 1.0, 0.5, 0.2106], ["Si", 0.1667, 0.8333, 0.2106], ["Si", 0.0, 0.0, 0.2106], ["Si", 0.1667, 0.3333, 0.2106], ["Si", 0.3333, 0.6667, 0.2106], ["Si", 0.3333, 0.1667, 0.2106], ["Si", 0.5, 0.5, 0.2106], ["Si", 0.6667, 0.8333, 0.2106], ["Si", 0.5, 1.0, 0.2106], ["Si", 0.6667, 0.3333, 0.2106], ["Si", 0.8333, 0.6667, 0.2106], ["Si", 0.8333, 0.1667, 0.2106], ["C", 0.1667, 0.6667, 0.2238], ["C", 0.3333, 0.0, 0.2238], ["C", 0.1667, 0.1667, 0.2238], ["C", 0.3333, 0.5, 0.2238], ["C", 0.5, 0.8333, 0.2238], ["C", 0.5, 0.3333, 0.2238], ["C", 0.6667, 0.6667, 0.2238], ["C", 0.8333, 0.0, 0.2238], ["C", 0.6667, 0.1667, 0.2238], ["C", 0.8333, 0.5, 0.2238], ["C", 0.0, 0.8333, 0.2238], ["C", 0.0, 0.3333, 0.2238], ["H", 0.1667, 0.6667, 0.2462], ["H", 0.3333, 0.0, 0.2462], ["H", 0.1667, 0.1667, 0.2462], ["H", 0.3333, 0.5, 0.2462], ["H", 0.5, 0.8333, 0.2462], ["H", 0.5, 0.3333, 0.2462], ["H", 0.6667, 0.6667, 0.2462], ["H", 0.8333, 0.0, 0.2462], ["H", 0.6667, 0.1667, 0.2462], ["H", 0.8333, 0.5, 0.2462], ["H", 0.0, 0.8333, 0.2462], ["H", 0.0, 0.3333, 0.2462], ["O", 0.711, 0.7359, 0.8604], ["O", 0.0898, 0.532, 0.7154], ["O", 0.3918, 0.0057, 0.8664], ["O", 0.4993, 0.8104, 0.8079], ["Mg", 0.1356, 0.7613, 0.7928], ["O", 0.0294, 0.0293, 0.7506], ["Mg", 0.853, 0.3343, 0.6284], ["N", 0.1458, 0.8268, 0.9631], ["O", 0.9228, 0.0912, 0.8988], ["Mg", 0.1567, 0.4279, 0.6879], ["Mg", 0.3389, 0.5031, 0.9485], ["Mg", 0.0208, 0.0295, 0.7917], ["N", 0.1581, 0.8218, 0.6667], ["N", 0.6683, 0.3279, 0.6119], ["Mg", 0.867, 0.4673, 0.815], ["Mg", 0.8985, 0.434, 0.6893], ["Mg", 0.9505, 0.1362, 0.6849], ["Mg", 0.3371, 0.2937, 0.6844], ["Mg", 0.4881, 0.9091, 0.887], ["N", 0.3525, 0.6807, 0.6118], ["O", 0.5105, 0.9819, 0.6535], ["O", 0.3315, 0.8562, 0.9173], ["La", 0.3636, 0.1622, 0.8373], ["Mg", 0.5041, 0.1604, 0.6292], ["N", 0.4775, 0.5173, 0.919], ["Mg", 0.1833, 0.497, 0.6252], ["O", 0.807, 0.7739, 0.9163], ["Mg", 0.3234, 0.9889, 0.9465], ["O", 0.2421, 0.0834, 0.9147], ["O", 0.3362, 0.4734, 0.6646], ["Mg", 0.1875, 0.6905, 0.9419], ["N", 0.4123, 0.7071, 0.866], ["Mg", 0.6467, 0.5113, 0.8343], ["Mg", 0.2208, 0.7481, 0.7036], ["O", 0.9591, 0.9994, 0.6574], ["O", 0.2916, 0.9307, 0.8122], ["O", 0.9848, 0.8179, 0.7906], ["Mg", 0.5976, 0.7145, 0.8946], ["O", 0.6623, 0.8359, 0.6072], ["O", 0.6247, 0.8946, 0.9118], ["O", 0.0172, 0.006, 0.6058], ["Mg", 0.8324, 0.4967, 0.9414], ["Mg", 0.7861, 0.6683, 0.7782], ["O", 0.9263, 0.3166, 0.8299], ["O", 0.1465, 0.2517, 0.7019], ["Mg", 0.8131, 0.9152, 0.7359], ["N", 0.6271, 0.3083, 0.8273], ["N", 0.4678, 0.3664, 0.7194], ["O", 0.4727, 0.0292, 0.7069], ["O", 0.0383, 0.8637, 0.8737], ["La", 0.5145, 0.3179, 0.9217], ["Mg", 0.5753, 0.9375, 0.6884], ["Mg", 0.3551, 0.0132, 0.675], ["Mg", 0.0346, 0.1995, 0.8363], ["O", 0.3777, 0.2286, 0.7854], ["Mg", 0.75, 0.1594, 0.7363], ["N", 0.809, 0.6357, 0.9653], ["Mg", 0.5362, 0.2131, 0.7244], ["Mg", 0.6371, 0.9936, 0.6224], ["N", 0.0151, 0.5093, 0.6113], ["Mg", 0.4881, 0.6174, 0.6908], ["O", 0.734, 0.4654, 0.9045], ["O", 0.6482, 0.0265, 0.8531], ["Mg", 0.9651, 0.8164, 0.9473], ["Mg", 0.6631, 0.6574, 0.9447], ["Mg", 0.0034, 0.161, 0.626], ["Mg", 0.3717, 0.4172, 0.8006], ["La", 0.7028, 0.038, 0.799], ["O", 0.1861, 0.2189, 0.8622], ["O", 0.4209, 0.7471, 0.7069], ["La", 0.2986, 0.4743, 0.8758], ["O", 0.0494, 0.548, 0.7849], ["N", 0.2321, 0.8237, 0.7506], ["N", 0.1795, 0.3226, 0.6097], ["O", 0.3185, 0.5228, 0.7685], ["O", 0.4926, 0.0017, 0.9659], ["La", 0.2372, 0.2757, 0.7467], ["O", 0.5141, 0.5003, 0.6096], ["O", 0.7583, 0.4753, 0.7715], ["N", 0.3434, 0.1707, 0.6509], ["O", 0.0152, 0.509, 0.9324], ["N", 0.8905, 0.9952, 0.8252], ["La", 0.8831, 0.7582, 0.6817], ["Mg", 0.0425, 0.3626, 0.7933], ["Mg", 0.5443, 0.6965, 0.8347], ["N", 0.567, 0.1156, 0.7621], ["O", 0.7604, 0.3487, 0.7202], ["O", 0.9026, 0.2573, 0.764], ["Mg", 0.8355, 0.8618, 0.6253], ["Mg", 0.4063, 0.8694, 0.8364], ["Mg", 0.3468, 0.3421, 0.6297], ["N", 0.8486, 0.6917, 0.612], ["Mg", 0.3579, 0.0247, 0.7756], ["N", 0.8272, 0.1513, 0.6106], ["O", 0.8127, 0.152, 0.965], ["Mg", 0.0417, 0.8482, 0.7479], ["O", 0.8599, 0.6123, 0.8387], ["Mg", 0.0807, 0.0574, 0.8879], ["Mg", 0.8074, 0.9497, 0.933], ["O", 0.6011, 0.6078, 0.7986], ["Mg", 0.2265, 0.9132, 0.8908], ["O", 0.6698, 0.3338, 0.9632], ["N", 0.8274, 0.7234, 0.731], ["Mg", 0.3296, 0.8393, 0.6288], ["Mg", 0.5126, 0.7006, 0.7763], ["Mg", 0.5144, 0.6645, 0.6296], ["N", 0.1691, 0.3242, 0.961], ["Mg", 0.4988, 0.8493, 0.9448], ["O", 0.774, 0.0341, 0.7073], ["Mg", 0.9013, 0.438, 0.7526], ["O", 0.3509, 0.1724, 0.966], ["O", 0.6546, 0.8185, 0.9653], ["O", 0.1506, 0.2632, 0.8007], ["Mg", 0.7856, 0.9649, 0.8651], ["Mg", 0.465, 0.9111, 0.7403], ["O", 0.6439, 0.8833, 0.7574], ["N", 0.9772, 0.9976, 0.9616], ["Mg", 0.1466, 0.9895, 0.6365], ["O", 0.438, 0.4583, 0.8407], ["La", 0.9693, 0.2791, 0.9324], ["Mg", 0.7305, 0.2329, 0.8502], ["Mg", 0.2045, 0.6111, 0.753], ["Mg", 0.8429, 0.6734, 0.8833], ["N", 0.3366, 0.6694, 0.9633], ["Mg", 0.7005, 0.5094, 0.6298], ["O", 0.6475, 0.7178, 0.6632], ["O", 0.8369, 0.5377, 0.6638], ["Mg", 0.6857, 0.4976, 0.7305], ["O", 0.4796, 0.0036, 0.6037], ["O", 0.1755, 0.8542, 0.6077], ["Mg", 0.1722, 0.1416, 0.9488], ["Mg", 0.5922, 0.2927, 0.7849], ["Mg", 0.9227, 0.8209, 0.8354], ["Mg", 0.0144, 0.6737, 0.6306], ["O", 0.9694, 0.3227, 0.6666]]}, "definitions": "The barrier for holes is the channel's valence edge less the insulator's, and that for electrons is the insulator's conduction edge less the channel's. By our own rule, the glass's valence edge passes over one filled level for every 20 anions, which in oxides usually puts it 0.2 to 0.7 eV under the highest, and with nitrogen can put it further. Its conduction edge passes over up to as many empty levels that are spread over fewer than ten atoms.", "run_times": ["r²SCAN and HSE06 on the channel's crystal (8 atoms): 8 s on 16 vCPUs (Intel Xeon).", "melt, quench and vibrations of the glass with PET-MAD, 6 runs (132 atoms): 1,288 to 1,425 s each on 4 vCPUs (Intel Xeon).", "r²SCAN relaxation of the glass in the DFT code, 6 runs (132 atoms): 103 to 543 s each on 16 vCPUs (AMD EPYC).", "levels of the glass in the DFT code, once with HSE06 and twice with dielectric-dependent PBE0, 6 runs (132 atoms): 415 to 891 s each on 16 vCPUs (AMD EPYC, Intel Xeon).", "melt and quench of the insulator on the channel with PET-MAD, 10 runs (303 atoms): 1,131 to 2,499 s each on 16 vCPUs (AMD EPYC).", "r²SCAN relaxation of the stack in the DFT code, 10 runs (399 atoms): 291 to 1,221 s each on 16 vCPUs (Intel Xeon)."]}